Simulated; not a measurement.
{"formula": "La2Mg3Ag4", "space_group": "Cmce", "property": "optical response and colour of a metal", "method": {"name": "r²SCAN", "program": "dft", "known_error": "In our tests on 21 metals, its reflectance near 633 nm missed the measured one by 4 percentage points in the median, but by 19 to 28 in copper, TiN and AuAl₂, and in an earlier test by 38 in VN."}, "notes": ["The spectrum is that of independent particles, without local fields or spin–orbit coupling. The free electrons' damping isn't calculated, but taken as 0.1 eV. The transitions between bands are smeared by 0.1 eV, and their lifetimes, which would smooth peaks and dips, are left out.", "A reflectance is a flat surface's at normal incidence, and the colour is that of its mirror reflection in daylight. They and ε are means over polarisations. The film is free-standing and has that mean ε, and the sunlight is AM1.5G. The sphere is far smaller than the wavelength, and a value for a range is a mean over photon energy.", "r²SCAN puts the filled d bands of Ag too high, so any transitions from them begin too low, in a true metal by some tenths of an eV. r²SCAN misplaces the f levels of La, so the transitions from or to them are unreliable.", "The lowest plasmon is taken as the first energy at which ε₁ rises through zero with an ε₂ under 2, or under 5 if that zero is sharp. The strongest peak of energy loss can lie far higher. Over 8 eV ε₁ often grazes zero, so the plasmon can be many eV wide, and another zero could have counted. Its energy hasn't been tested against measurement."], "structure": {"cell": {"a": 6.24, "b": 17.025, "c": 7.928}, "sites": [["La", "8f", 0, 0.1067, 0.4111], ["Mg", "4a", 0, 0, 0], ["Mg", "8e", 0.25, 0.2704, 0.25], ["Ag", "8e", 0.25, 0.4368, 0.25], ["Ag", "8f", 0, 0.1718, 0.0197]], "relaxed_in": "r²SCAN", "starting_structure": "a calculated one from the Alexandria database"}, "values": {"unscreened_plasma_energy_of_free_electrons_eV": 2.8, "least_unscreened_plasma_energy_over_polarisations_eV": 2.6, "polarisation_of_plasmon_and_onset": "along c", "lowest_plasmon_eV": 10.12, "interband_onset_eV": null, "reflectance_percent": {"450 nm": 59, "550 nm": 66, "633 nm": 70, "650 nm": 70}, "permittivity_at_633_nm": {"ε1": -14, "ε2": 15}, "interband_ε2": {"0.5 eV": 97, "0.75 eV": 70, "1 eV": 42, "1.25 eV": 33, "1.5 eV": 27, "2 eV": 14, "3 eV": 6.5, "5 eV": 5.3}, "plasmonic_quality_−ε1/ε2_at_633_nm": 0.9, "colour_CIELAB": {"L*": 85, "a*": 1, "b*": 7, "C*": 7}, "sunlight_absorbed_by_an_opaque_piece_percent": 32, "daylight_through_a_10_nm_film_percent": 33, "width_of_hyperbolic_range_eV": 0.0, "absorption_of_a_small_sphere_in_water_um2_per_um3": {"400 to 700 nm": 25, "700 to 1350 nm": 4.2}, "mean_interband_ε2_from_800_to_2500_nm": 51}, "ground_state": {"method": "r²SCAN", "program": "dft", "energy_above_hull_meV_per_atom": 62, "magnetic_order": "none"}, "notes_on_the_results": {"notes": ["The free electrons' plasma energy is 2.80 eV (2.6 along a, 2.8 along b and 2.9 along c). The plasmon is given for light polarised along c, where the crystal conducts best. That polarisation's ε₁ first rises through zero at 4.33 eV, but with an ε₂ of 3.6 that is too damped to count as a plasmon. With such a loss a zero counts only if its width is under a fifth of its energy, and this one's width is 1.43 eV. The lowest zero that is sharp, or has little loss, is the plasmon at 10.12 eV.", "Up to 8 eV, the mean ε₂ of the transitions between bands has a local peak of 5.5 at 5.2 eV. For light polarised along c, the ε₂ of the transitions between bands is already over 1 at 0.3 eV, the lowest energy that is looked at, so no onset is given. A clear window, in which it stays under 1 just above the plasmon, is looked for only where the plasmon lies under 5 eV.", "At 633 nm, depending on the polarisation, it reflects 71% along a, 66% along b and 74% along c, a contrast of 7 points by the unrounded values.", "Between 0.5 and 5 eV, a small sphere of it in water absorbs with its most prominent peak at 4.16 eV, where its cross-section for each volume is 89 μm² per μm³ and ε is −2.5 + 3.9i for the polarisation that absorbs most. The sphere's plasmon needs ε₁ near −3.5 and a small ε₂.", "From 4.33 eV to 5.10 eV, ε₁ is negative for one polarisation and positive for another. But to count as hyperbolic it has to be larger in size than ε₂ in both, and no such range is 0.05 eV wide. Within that stretch it comes nearest at 4.88 eV, where ε is −0.11 + 4.7i along a, −1.1 + 4.6i along b and 0.71 + 5.1i along c."]}, "run_times": {"this_property": ["r²SCAN single point with independent-particle optics (18 atoms, 160 k-points, 80-point k-mesh for the optics, 296 bands, k·p interpolation between the k-points): 1.8 min on 16 vCPUs (Intel Xeon)."]}}